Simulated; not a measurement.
{"formula": "Y6Bi2SbSe3", "space_group": "C2/m", "property": "electric field gradients and quadrupole couplings", "method": {"name": "r²SCAN+rVV10", "program": "dft", "known_error": "In our tests on 74 crystals, 83 quadrupole couplings of various elements lay typically 10% from the measured ones, and within 25% four times in five, though small ones can be far off."}, "notes": ["The gradients are for atoms at rest. Vzz is the tensor's principal value of largest size. A coupling is the size of eQVzz/h, for the isotope's tabulated quadrupole moment Q (Stone, IAEA, INDC(NDS)-0833, 2021, and for Bi arXiv:2503.19488). A site's number counts its element's sites in the structure's order. The gradients are calculated with harder PAW data than usual, which can change the gradients at elements other than Bi by about a tenth.", "Spin–orbit coupling is left out, which can move the gradients at and beside Bi and Sb. In our tests it moved some heavy elements' by next to nothing, and Bi's in Bi₂Se₃ by over half."], "caution": "Some of these results are doubtful; see the notes after them.", "values": {"sites": {"Y1": {"Vzz_1e21_V_per_m2": 0.3, "asymmetry": 0.01}, "Y2": {"Vzz_1e21_V_per_m2": 0.38, "asymmetry": 0.47}, "Y3": {"Vzz_1e21_V_per_m2": 0.48, "asymmetry": 0.55}, "Bi": {"Vzz_1e21_V_per_m2": 4.1, "asymmetry": 0.07, "Vzz_axis": "at 49° to its shortest bond (to Y)", "isotope": "209Bi", "quadrupole_coupling_size_MHz": 41.8, "highest_NQR_line_MHz": 6.96}, "Sb": {"Vzz_1e21_V_per_m2": 2.55, "asymmetry": 0.05, "isotope": "121Sb", "quadrupole_coupling_size_MHz": 33.5, "highest_NQR_line_MHz": 10.0}, "Se1": {"Vzz_1e21_V_per_m2": -3.94, "asymmetry": 0.11}, "Se2": {"Vzz_1e21_V_per_m2": -3.68, "asymmetry": 0.13}}}, "structure": {"cell": {"a": 18.486, "b": 4.247, "c": 8.482, "beta": 103.09}, "sites": [["Y", "4i", 0.1621, 0, 0.5943], ["Y", "4i", 0.1684, 0, 0.0721], ["Y", "4i", 0.4958, 0, 0.2541], ["Bi", "4i", 0.3331, 0, 0.6658], ["Sb", "2a", 0, 0, 0], ["Se", "2c", 0, 0, 0.5], ["Se", "4i", 0.3326, 0, 0.1658]], "relaxed_in": "r²SCAN+rVV10", "starting_structure": "a calculated one from the Alexandria database"}, "ground_state": {"method": "r²SCAN+rVV10", "program": "dft", "energy_above_hull_meV_per_atom": 19, "magnetic_order": "none"}, "notes_on_the_results": {"notes": ["At Bi, a coarser mesh of k-points changes the gradient by 7%.", "By Löwdin's projections, Bi's p orbital along the axis of Vzz holds 1.33 electrons, and the two across it 1.31 each on average. These counts move charge from anions to cations, so they compare only between sites with like neighbours, and to about 0.03 electron. In our tests an imbalance of under 0.2 electron followed the gradient poorly.", "At Y1, Y2, Y3, Sb, Se1 and Se2, a coarser mesh of k-points may change the gradient by up to a quarter, or by 0.04 × 10²¹ V/m² where it is small."]}, "run_times": {"this_property": ["r²SCAN+rVV10 single point with electric field gradients, 2 runs (12 atoms, 800 eV cutoff): 51 s (288 k-points) and 90 s (648 k-points) on 16 vCPUs (AMD EPYC).", "r²SCAN+rVV10 single point (12 atoms, 288 k-points): 20 s on 16 vCPUs (AMD EPYC).", "Together these used 43 vCPU-minutes."]}}